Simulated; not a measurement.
{"formula": "La6CoSn2", "space_group": "Fm-3m", "property": "relaxed structure and formation energy", "method": {"name": "r²SCAN", "program": "dft", "known_error": "On alloys and other crystals with few anions or none in our tests, it missed measured formation enthalpies by 0.05 eV per atom and volumes by 1.5% on average. Its competing phases and elements may have used one too. Put on one zero, their energies agreed within 0.13 meV per atom in nine of ten, but about one magnetic run in fifty ended in another state."}, "notes": ["A learned potential took the relaxation's first steps, and DFT finished it. No distortion of lower symmetry was looked for, except any that an order of spins or orbitals brings, so the crystal may be unstable against one.", "The values with spin–orbit coupling rest on a further run, with no atom moved. All the others leave it out.", "The hull is built from a list of measured and predicted phases of these elements, in the same method. Most of those were relaxed by a learned potential and then loosely by DFT, which in a few left the potential's cell as it was.", "In our tests the cohesive energies of 22 transition metals missed by 0.4 eV per atom on average, and a compound carries its elements' errors in proportion.", "The states at the Fermi level are averaged over about 0.1 eV.", "The formation energy is relative to double hcp La, ferromagnetic fcc Co (lower in r²SCAN than its usual form) and grey Sn.", "Our list of phases has no other structure of this formula, so none was compared.", "r²SCAN puts the magnetic metals Cr, Fe and Co too low in energy beside many of their compounds, so one that has been made can seem unstable, most of all where that element is among its competing phases. In our tests, the formation energies of CoSb, Co₂P, Zr₂Co, HfCo₂, FeGe, FeSi and Cr₃Si lay about 0.1 to 0.2 eV per atom above measured ones, but those of Pt's alloys with Cr or Fe (CrPt₃, FePt, FePt₃ and Fe₃Pt) lay about as far below. r²SCAN puts grey tin, the reference for Sn, about 0.1 eV per atom too far below white tin, the metal (against the real difference in Mehl et al., arXiv:2010.07168). So a metal's formation energy can be about 0.1 eV too high for each Sn atom, as our fit to measured intermetallics also finds, with a wide scatter. That changes its energy above the hull only where elemental Sn is a competing phase."], "structure": {"cell": {"a": 10.367}, "sites": [["La", "24e", 0.2526, 0, 0], ["Co", "4a", 0, 0, 0], ["Sn", "8c", 0.25, 0.25, 0.25]], "relaxed_in": "r²SCAN", "before_relaxation": {"source": "a calculated one from the Alexandria database", "space_group": "Fm-3m", "cell": {"a": 10.362}, "sites": [["La", "24e", 0.2538, 0, 0], ["Co", "4a", 0, 0, 0], ["Sn", "8c", 0.25, 0.25, 0.25]]}}, "values": {"formation_energy_eV_per_atom": -0.518, "energy_above_hull_meV_per_atom": 10, "cohesive_energy_eV_per_atom": 4.39, "band_gap_eV": 0.0, "states_at_fermi_level_per_eV_per_atom": 0.63, "unenhanced_sommerfeld_coefficient_mJ_per_K2_per_mol_of_atoms": 1.49, "density_g_per_cm3": 6.73, "volume_Å3_per_atom": 30.95, "magnetic_order": "none", "formation_energy_with_spin_orbit_eV_per_atom": -0.517, "band_gap_with_spin_orbit_eV": 0.0, "states_at_fermi_level_with_spin_orbit_per_eV_per_atom": 0.64, "dimensions_of_bonding": 3, "is_polar": false, "nearest_neighbours_Å": {"La–Co": 2.62, "La–Sn": 3.67}, "neighbours": {"La": "1 Co at 2.62 Å, 8 La (4 at 3.63 and 4 at 3.70 Å) and 4 Sn at 3.67 Å", "Co": "6 La at 2.62 Å [octahedron]", "Sn": "12 La at 3.67 Å [cuboctahedron]"}, "lowest_mixture_of_other_formulas": [{"formula": "La5CoSn2", "space_group": "Pbam", "share_of_atoms": 0.889, "formation_energy_eV_per_atom": -0.594, "structure_is_from": "Alexandria"}, {"formula": "La", "share_of_atoms": 0.111}], "energy_above_that_mixture_meV_per_atom": 10}, "notes_on_the_results": {"notes": ["The relaxed crystal is itself among the listed phases, one from Alexandria.", "No lower state came from starting with parallel or opposed spins."]}, "run_times": {"relaxation_and_ground_state": ["The learned potential PET-OMat, first guess at the structure, which DFT may not use (9 atoms): 11 s on 4 vCPUs (AMD EPYC).", "r²SCAN single point, 8 runs (9 atoms): from 14 s (6×6×6 k-mesh, light settings) to 58 s (6×6×6 k-mesh, spin-polarised, light settings) on 4 vCPUs (AMD EPYC), summing to 3.7 min.", "r²SCAN single point, 3 runs (18 atoms, 108 k-points, spin-polarised, light settings): 20 to 23 s each on 16 vCPUs (AMD EPYC), summing to 65 s.", "r²SCAN relaxation (9 atoms, 5×5×5 k-mesh, 5 steps): 18 s on 4 vCPUs (AMD EPYC).", "r²SCAN single point with band energies (9 atoms, 6×6×6 k-mesh, bands at 47 k-points): 21 s on 4 vCPUs (AMD EPYC).", "r²SCAN single point with density of states (9 atoms, 4×4×4 k-mesh, 8×8×8 k-mesh for the density of states): 17 s on 4 vCPUs (AMD EPYC).", "r²SCAN+SOC single point with density of states (9 atoms, 4×4×4 k-mesh, 8×8×8 k-mesh for the density of states): 20 s on 16 vCPUs (AMD EPYC).", "Together these used 42 vCPU-minutes."]}}